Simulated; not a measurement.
{"formula": "Pt3Ge2", "space_group": "Pnma", "property": "surface energy and work function", "of": {"face": "(0 1 0)", "termination": "Ge, with 2 Pt at 0.26 Å beneath it as cut"}, "method": {"name": "r²SCAN on a slab", "program": "dft", "known_error": "In our r²SCAN tests, work functions were 0.2 eV too low on average and up to 0.7 (37 faces of 16 crystals), and five elements' mean surface energies within 21% of measurement; compounds' are untested."}, "notes": ["The surface stress is rough: in our test on one face of a metal, it went from 0.8 to 1.9 N/m with the mesh and the thickness.", "The cut breaks 28.2 Pt–Ge (2.55 to 2.68 Å) and 18.8 Pt–Pt (2.81 to 2.96 Å) bonds per nm², for the two new faces together.", "The slab is bare and stoichiometric. A learned potential (PET-OMat) chose its cut and starting positions, from which r²SCAN relaxed it. A reconstruction may have been missed, and no other thickness was tried.", "The values leave out spin–orbit coupling."], "structure": {"cell": {"a": 12.304, "b": 7.576, "c": 6.913}, "sites": [["Pt", "4c", 0.2152, 0.25, 0.1515], ["Pt", "4c", 0.2169, 0.25, 0.5936], ["Pt", "8d", 0.0889, 0.5593, 0.1272], ["Pt", "8d", 0.0911, 0.5583, 0.6241], ["Ge", "4c", 0.0063, 0.25, 0.1271], ["Ge", "4c", 0.0088, 0.25, 0.6216], ["Ge", "8d", 0.2462, 0.0243, 0.8744]], "relaxed_in": "r²SCAN", "starting_structure": "a measured one from the Crystallography Open Database", "slab": {"atoms": 80, "thickness_A": 15.2, "surface_cell": {"a": 6.91, "b": 12.3, "gamma": 90.0}}}, "values": {"surface_energy_J_per_m2": 1.57, "work_function_eV": 4.79, "tensile_surface_stress_averaged_over_directions_N_per_m": 1.3, "outer_atoms_move_out_from_slab_middle_A": {"Ge": -0.17}}, "ground_state": {"method": "r²SCAN", "program": "dft", "energy_above_hull_meV_per_atom": 5, "magnetic_order": "none"}, "run_times": {"this_property": ["The learned potential PET-OMat, first guess at the structure, which DFT may not use (40 atoms): 11 s on 4 vCPUs (AMD EPYC).", "The learned potential PET-OMat, screening and relaxations of candidate slabs, 4 runs: from 96 s (at most 112 atoms, 1 face) to 4.2 min (at most 121 atoms, 6 faces) on 16 vCPUs, summing to 13 min.", "r²SCAN relaxation in a fixed cell (80 atoms, 15 k-points, cell with vacuum, 4 steps): 64 s on 16 vCPUs (AMD EPYC).", "r²SCAN single point (80 atoms, 40 k-points, cell with vacuum): 3.2 min on 16 vCPUs (Intel Xeon).", "r²SCAN single point (40 atoms, 400 k-points): 5 s on one H100 GPU.", "r²SCAN relaxation in a fixed cell, 2 runs (cell with vacuum): 77 s (40 atoms, 30 k-points, 5 steps) and 2.3 min (80 atoms, 18 k-points, 7 steps) on 16 vCPUs (AMD EPYC).", "r²SCAN single point, 4 runs: from 65 s (40 atoms, 360 k-points) to 1.8 min (80 atoms, 40 k-points, cell with vacuum) on 16 vCPUs (AMD EPYC), summing to 5.7 min.", "Together these used 7.0 vCPU-hours and 5 s of an H100.", "These runs were for 3 cuts of its faces together."]}}